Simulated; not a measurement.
{"formula": "Pd3Zn3Al", "space_group": "R-3m", "property": "orbital make-up of the electronic states", "method": {"name": "r²SCAN, with Löwdin's projections of the states", "program": "our DFT code", "known_error": "In our tests on 61 crystals, our DFT code and VASP agreed within 0.05 eV on a centre and 1 point on a share nine times in ten, but another choice of orbitals often changes a share by 10 to 60% of itself, and typically moves a centre by 0.1 eV, or by 0.3 for an early metal's d and 0.7 for a metal's p."}, "notes": ["Our DFT code projects the states on free atoms' orbitals, made orthogonal by Löwdin's method, and our own script averages over energy, so counts and shares are approximate.", "A shell's centre is the mean energy of the middle 80% of its filled states, over all its element's atoms, and its marks are the means around their 10% and 90% points. Its count includes its share of the bonds, so a formally empty shell has one too.", "In our tests against measurement (in arXiv:1505.05245 and arXiv:2007.11150), r²SCAN put the d states of Zn and Cd 1.6 to 3.2 eV too high.", "Energies are from the Fermi level, and states are counted down to −12 eV, or −17 for Zn 3d and Al 3p. A shell may have gaps between its marks, so its centre is a mean and needn't be a level. Weight in a distant band can pull a mark far out, and the centre too.", "Densities of states are of both spins, and are converged to about 5%, except beside narrow peaks and in dips. Those at the Fermi level are averaged over about 0.1 eV, so beside a steep edge they take in its tail."], "caution": "Some of these results are doubtful; see the notes after them.", "structure": {"cell": {"a": 8.45, "c": 5.219}, "sites": [["Pd", "9d", 0.5, 0, 0.5], ["Zn", "9e", 0.5, 0, 0], ["Al", "3a", 0, 0, 0]], "relaxed_in": "r²SCAN", "starting_structure": "a calculated one from the Alexandria database"}, "values": {"filled_shells": {"Pd 4d": {"electrons_per_atom": 9.5, "centre_eV": -3.78, "lower_mark_eV": -5.9, "upper_mark_eV": -2.4}, "Zn 3d": {"electrons_per_atom": 10.0, "centre_eV": -7.61, "lower_mark_eV": -8.0, "upper_mark_eV": -6.8}, "Al 3p": {"electrons_per_atom": 2.5, "centre_eV": -3.7, "lower_mark_eV": -7.2, "upper_mark_eV": -0.5}}, "states_at_the_fermi_level_per_eV_per_atom": 0.27, "mean_states_per_eV_per_atom_in_ranges_from_the_fermi_level": {"−1.5 to 0 eV": 0.28, "−0.3 to 0 eV": 0.23, "0 to 0.3 eV": 0.34, "0 to 1.5 eV": 0.33}, "shares_at_the_fermi_level_percent": {"Al 3p": 23, "Pd 4d": 22, "Zn 3d": 1, "the rest": 55}, "states_at_the_fermi_level_per_eV_per_atom_of_its_element": {"Pd 4d": 0.14, "Zn 3d": 0.005, "Al 3p": 0.44}}, "ground_state": {"method": "r²SCAN", "program": "our DFT code", "energy_above_hull_meV_per_atom": 83, "magnetic_order": "none"}, "notes_on_the_results": {"notes": ["Within 1.5 eV of the Fermi level the density of states, per eV and atom and averaged over about 0.1 eV, is highest (0.48) at −0.70 eV. It stays above half of that from −1.03 to −0.23 eV. Within 1.5 eV of the Fermi level it is lowest (0.11) at −1.25 eV.", "The rest of the states lies in shells that aren't named, such as most elements' outer s, or in no orbital, as between the atoms. At the Fermi level it is so large that the named shells are a poor description. Most metals' empty p shells aren't projected on, so their neighbours' counts and shares take in part of that weight."]}, "run_times": {"this_property": ["Our DFT code, r²SCAN single point with density of states (7 atoms, 9×9×9 k-mesh, 16×16×16 k-mesh for the density of states): 14 s on 16 vCPUs (AMD EPYC)."]}}